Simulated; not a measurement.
{"formula": "Co2O3", "space_group": "Pbca", "property": "phonon spectrum", "method": {"name": "harmonic phonons by finite displacements in r²SCAN+U", "program": "The DFT code for the forces and phonopy 4.13 for the interpolation, with our own scripts for the force constants and sums", "known_error": "In our tests of r²SCAN on insulators without moments, the highest optical frequency at Γ, without any longitudinal shift, was typically 1.3% from the measured one (91 crystals) and the entropy at 298 K 1.2% (62), with nine in ten within about 6 and 4%, but one soft polar mode was 30% too low."}, "notes": ["The force constants are from frozen waves at 8 distinct wavevectors, on a superlattice that is at least 9 Å across.", "The LO–TO splitting is from Born charges and ε∞ found by perturbation theory with r²SCAN+U.", "The optical frequencies at Γ are without the shift of the longitudinal modes.", "On a superlattice under 10 Å across the displacements may be off by 5% or more, since it has few of the long waves on which they rest.", "The sums over the modes are given whether or not the crystal survives to each temperature, and leave out anharmonicity and thermal expansion.", "An instability between the calculated wavevectors could be missed, as could a weak one to a uniform strain.", "The Debye temperature is that of a Debye spectrum with the same mean frequency, and can lie far from the usual one, which rests on the sound waves.", "The dispersion's lines are in the reciprocal axes of the conventional cell, and run from Γ up to the wave that doubles the primitive cell. A point with * is interpolated, which is least sure for the lowest branches, and can make a real mode imaginary. At ζ = 0 the longitudinal modes have their shift for that direction. On a superlattice under 10 Å across, a low mode with * can be off by half or more, as one was in our test of HfVGe. Only the lowest and the highest modes are listed, and … stands for the rest.", "Wavevectors q are in the reciprocal axes of the conventional cell.", "The remaining notes are on the crystal's structure and ground state.", "In a compound of low-spin Fe, Co or Ni without moments, the gap in r²SCAN+U can be too wide as well as too narrow."], "caution": "The crystal's structure or ground state is in some doubt; see the notes after the results.", "values": {"has_imaginary_modes": false, "highest_frequency_cm-1": 749, "optical_frequencies_at_gamma_cm-1": [111, 112, 118, 122, 179, 199, 205, 205, 259, 263, 263, 267, 285, 289, 290, 294, 294, 297, 297, 300, 308, 315, 320, 324, 333, 336, 346, 352, 352, 353, 361, 362, 366, 367, 367, 375, 377, 390, 408, 411, 414, 417, 420, 421, 426, 457, 461, 467, 472, 476, 476, 489, 492, 497, 498, 510, 510, 519, 522, 527, 531, 531, 541, 544, 555, 558, 560, 571, 575, 595, 596, 602, 605, 610, 611, 611, 614, 615, 618, 621, 623, 625, 628, 639, 644, 644, 644, 646, 647, 647, 651, 652, 653, 654, 670, 671, 680, 680, 680, 681, 681, 684, 685, 690, 695, 697, 698, 699, 705, 717, 720, 724, 726, 731, 731, 732, 736], "highest_longitudinal_frequency_at_gamma_cm-1": 749, "frequencies_at_zone_boundary_cm-1": {"q = (0, 0, 1/2)": [57, 57, 60, 60, 109, 109, 159, 159, 173, 173, 264, 264, 268, 268, 275, 275, 275, 275, 287, 287, 307, 307, 314, 314, 316, 316, 322, 322, 333, 333, 358, 358, 361, 361, 364, 364, 369, 369, 371, 371, 403, 403, 409, 409, 420, 420, 423, 423, 464, 464, 466, 466, 473, 473, 493, 493, 496, 496, 513, 513, 518, 518, 531, 531, 531, 531, 551, 551, 560, 560, 573, 573, 600, 600, 605, 605, 608, 608, 616, 616, 621, 621, 622, 622, 623, 623, 642, 642, 646, 646, 646, 646, 649, 649, 654, 654, 670, 670, 680, 680, 680, 680, 683, 683, 685, 685, 693, 693, 698, 698, 702, 702, 722, 722, 728, 728, 730, 730, 735, 735], "q = (0, 1/2, 0)": [157, 157, 171, 171, 203, 203, 205, 205, 213, 213, 217, 217, 255, 255, 257, 257, 264, 264, 271, 271, 279, 279, 296, 296, 304, 304, 312, 312, 345, 345, 348, 348, 350, 350, 371, 371, 376, 376, 381, 381, 385, 385, 387, 387, 396, 396, 397, 397, 475, 475, 487, 487, 498, 498, 503, 503, 517, 517, 524, 524, 527, 527, 533, 533, 540, 540, 543, 543, 546, 546, 552, 552, 597, 597, 609, 609, 619, 619, 623, 623, 628, 628, 634, 634, 637, 637, 639, 639, 640, 640, 645, 645, 647, 647, 652, 652, 659, 659, 666, 666, 666, 666, 669, 669, 698, 698, 699, 699, 708, 708, 708, 708, 724, 724, 728, 728, 735, 735, 737, 737], "q = (1/2, 0, 0)": [164, 164, 182, 182, 203, 203, 206, 206, 220, 220, 222, 222, 250, 250, 262, 262, 272, 272, 283, 283, 291, 291, 298, 298, 307, 307, 320, 320, 323, 323, 329, 329, 357, 357, 364, 364, 368, 368, 368, 368, 382, 382, 391, 391, 392, 392, 397, 397, 471, 471, 476, 476, 490, 490, 492, 492, 515, 515, 518, 518, 540, 540, 540, 540, 547, 547, 553, 553, 558, 558, 559, 559, 594, 594, 599, 599, 607, 607, 608, 608, 615, 615, 625, 625, 629, 629, 635, 635, 640, 640, 644, 644, 652, 652, 656, 656, 661, 661, 664, 664, 690, 690, 693, 693, 696, 696, 697, 697, 709, 709, 711, 711, 725, 725, 727, 727, 738, 738, 740, 740], "q = (0, 1/2, 1/2)": [172, 172, 172, 172, 184, 184, 184, 184, 238, 238, 238, 238, 245, 245, 245, 245, 269, 269, 269, 269, 283, 283, 283, 283, 308, 308, 308, 308, 356, 356, 356, 356, 363, 363, 363, 363, 368, 368, 368, 368, 391, 391, 391, 391, 395, 395, 395, 395, 480, 480, 480, 480, 503, 503, 503, 503, 519, 519, 519, 519, 529, 529, 529, 529, 544, 544, 544, 544, 548, 548, 548, 548, 604, 604, 604, 604, 620, 620, 620, 620, 632, 632, 632, 632, 638, 638, 638, 638, 642, 642, 642, 642, 651, 651, 651, 651, 662, 662, 662, 662, 668, 668, 668, 668, 699, 699, 699, 699, 708, 708, 708, 708, 726, 726, 726, 726, 736, 736, 736, 736], "q = (1/2, 0, 1/2)": [179, 179, 179, 179, 192, 192, 192, 192, 232, 232, 232, 232, 250, 250, 250, 250, 279, 279, 279, 279, 296, 296, 296, 296, 302, 302, 302, 302, 340, 340, 340, 340, 362, 362, 362, 362, 365, 365, 365, 365, 380, 380, 380, 380, 400, 400, 400, 400, 474, 474, 474, 474, 492, 492, 492, 492, 516, 516, 516, 516, 540, 540, 540, 540, 551, 551, 551, 551, 557, 557, 557, 557, 598, 598, 598, 598, 606, 606, 606, 606, 620, 620, 620, 620, 636, 636, 636, 636, 640, 640, 640, 640, 654, 654, 654, 654, 662, 662, 662, 662, 691, 691, 691, 691, 697, 697, 697, 697, 710, 710, 710, 710, 726, 726, 726, 726, 739, 739, 739, 739], "q = (1/2, 1/2, 1/2)": [203, 203, 203, 203, 221, 221, 221, 221, 235, 235, 235, 235, 261, 261, 261, 261, 264, 264, 264, 264, 276, 276, 276, 276, 293, 293, 293, 293, 305, 305, 305, 305, 330, 330, 330, 330, 368, 368, 368, 368, 402, 402, 402, 402, 405, 405, 405, 405, 487, 487, 487, 487, 487, 487, 487, 487, 522, 522, 522, 522, 526, 526, 526, 526, 548, 548, 548, 548, 553, 553, 553, 553, 606, 606, 606, 606, 612, 612, 612, 612, 623, 623, 623, 623, 631, 631, 631, 631, 648, 648, 648, 648, 654, 654, 654, 654, 664, 664, 664, 664, 678, 678, 678, 678, 691, 691, 691, 691, 697, 697, 697, 697, 727, 727, 727, 727, 735, 735, 735, 735], "q = (1/2, 1/2, 0)": [204, 204, 204, 204, 223, 223, 223, 223, 234, 234, 234, 234, 252, 252, 252, 252, 271, 271, 271, 271, 277, 277, 277, 277, 293, 293, 293, 293, 302, 302, 302, 302, 331, 331, 331, 331, 376, 376, 376, 376, 388, 388, 388, 388, 411, 411, 411, 411, 483, 483, 483, 483, 491, 491, 491, 491, 517, 517, 517, 517, 533, 533, 533, 533, 544, 544, 544, 544, 555, 555, 555, 555, 605, 605, 605, 605, 612, 612, 612, 612, 621, 621, 621, 621, 632, 632, 632, 632, 647, 647, 647, 647, 654, 654, 654, 654, 664, 664, 664, 664, 679, 679, 679, 679, 691, 691, 691, 691, 697, 697, 697, 697, 727, 727, 727, 727, 735, 735, 735, 735]}, "dispersion_cm-1": {"(ζ, 0, 0)": {"ζ = 0": [0, 0, 0, 111, 112, 118, 122, 179, 199, 205, 205, 259, 263, 264, 267, 285, 289, 290, "…", 731, 731, 732, 736, 739], "ζ = 1/4*": [86, 98, 146, 150, 150, 153, 159, 202, 227, 227, 231, 238, 242, 253, 260, 262, "…", 729, 734, 735, 738, 739], "ζ = 1/2": [164, 164, 182, 182, 203, 203, 206, 206, 220, 220, 222, 222, 250, 250, 262, 262, 272, 272, 283, 283, 291, 291, 298, 298, 307, 307, 320, 320, 323, 323, "…", 711, 711, 725, 725, 727, 727, 738, 738, 740, 740]}, "(0, ζ, 0)": {"ζ = 0": [0, 0, 0, 111, 112, 118, 122, 179, 199, 205, 205, 259, 263, 263, 267, 285, 289, "…", 726, 731, 732, 736, 749], "ζ = 1/4*": [78, 93, 142, 150, 154, 154, 155, 213, 215, 226, 231, 234, 237, 246, 258, "…", 729, 732, 735, 737, 744], "ζ = 1/2": [157, 157, 171, 171, 203, 203, 205, 205, 213, 213, 217, 217, 255, 255, 257, 257, 264, 264, 271, 271, 279, 279, 296, 296, 304, 304, 312, 312, 345, 345, "…", 708, 708, 724, 724, 728, 728, 735, 735, 737, 737]}, "(0, 0, ζ)": {"ζ = 0": [0, 0, 0, 112, 112, 118, 122, 179, 199, 205, 205, 259, 263, 263, 267, 285, 289, 290, "…", 729, 731, 731, 732, 736], "ζ = 1/4*": [29, 30, 55, 85, 90, 137, 148, 159, 174, 192, 242, 261, 264, 267, 268, "…", 729, 730, 731, 733, 736], "ζ = 1/2": [57, 57, 60, 60, 109, 109, 159, 159, 173, 173, 264, 264, 268, 268, 275, 275, 275, 275, 287, 287, 307, 307, 314, 314, 316, 316, 322, 322, 333, 333, "…", 702, 702, 722, 722, 728, 728, 730, 730, 735, 735]}}, "density_of_states": {"bin_width_cm-1": 40, "percent_of_modes": [0, 0, 1, 1, 3, 5, 7, 7, 6, 8, 3, 2, 7, 10, 2, 12, 12, 9, 6]}, "mean_frequency_cm-1": 488, "mean_frequency_by_element_cm-1": {"Co": 352, "O": 579}, "debye_temperature_of_the_mean_frequency_K": 936, "widest_gap_cm-1": 31, "branch_groups": [{"branches": 48, "range_cm-1": [0, 426], "kinetic_energy_percent": {"Co": 83, "O": 17}}, {"branches": 24, "range_cm-1": [457, 575], "kinetic_energy_percent": {"O": 85, "Co": 15}}, {"branches": 48, "range_cm-1": [585, 749], "kinetic_energy_percent": {"O": 90}}], "zero_point_energy_meV_per_atom": 90.8, "vibrational_free_energy_meV_per_atom": {"50 K": 91, "100 K": 90, "200 K": 87, "298 K": 78, "600 K": 21, "1000 K": -107}, "vibrational_entropy_J_per_K_mol_atoms": {"50 K": 0.2, "100 K": 1.2, "200 K": 5.7, "298 K": 11.0, "600 K": 24.6, "1000 K": 36.4}, "isochoric_heat_capacity_J_per_K_mol_atoms": {"50 K": 0.5, "100 K": 3.2, "200 K": 10.6, "298 K": 15.9, "600 K": 22.0, "1000 K": 23.8}, "isochoric_specific_heat_at_298_K_J_per_g_K": 0.48, "mean_on_site_force_constant_N_per_m": {"Co": 495, "O": 333}, "rms_displacement_along_one_axis_at_298_K_Å": {"Co": 0.044, "O": 0.054}, "rms_displacement_along_one_axis_at_0_K_Å": {"Co": 0.031, "O": 0.045}, "rms_displacement_by_axis_at_298_K_Å": {"Co": {"a": 0.043, "b": 0.044, "c": 0.044}, "O": {"a": 0.054, "b": 0.055, "c": 0.055}}}, "structure": {"cell": {"a": 4.789, "b": 5.056, "c": 13.791}, "sites": [["Co", "8c", 0.0008, 0.1762, 0.0763], ["Co", "8c", 0.0004, 0.2462, 0.8235], ["O", "8c", 0.1425, 0.1139, 0.2027], ["O", "8c", 0.1509, 0.6617, 0.5513], ["O", "8c", 0.1966, 0.5331, 0.8764]], "relaxed_in": "r²SCAN+U (U = 2.3 eV on Co)", "starting_structure": "a guess, made by putting other elements into another crystal's structure, and relaxing or resizing it with learned potentials"}, "ground_state": {"method": "r²SCAN+U", "program": "dft", "energy_above_hull_meV_per_atom": 66, "magnetic_order": "none"}, "notes_on_the_results": {"notes": ["The zone's boundary is listed only where a wave doubles the cell. The softest mode there has 71% of its kinetic energy on Co and 29% on O, and moves the atoms mostly along b.", "The remaining notes are on the crystal's structure and ground state.", "Another structure of this formula, one built by analogy with a form of Fe₂O₃, in space group R-3c, lies 22 meV per atom below the crystal."]}, "run_times": {"this_property": ["r²SCAN+U single point, 136 runs: from 12 s (40 atoms, 96 k-points) to 11 min (80 atoms, 48 k-points) on 16 vCPUs, summing to 5.1 h.", "r²SCAN+U DFPT permittivity and Born charges with their ground state (40 atoms, 50 k-points, further k-points of its own for the field's response): 81 s on 16 vCPUs (Intel Xeon).", "phonopy, phonon spectrum and thermal properties from given force constants (40 atoms): 23 s on 4 vCPUs (Intel Xeon).", "phonopy, phonon density of states from given force constants (40 atoms): 4 s on 4 vCPUs (Intel Xeon).", "phonopy, phonon dispersion from given force constants (40 atoms): 3 s on 4 vCPUs (Intel Xeon).", "Together these used 83 vCPU-hours."]}}